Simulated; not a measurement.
{"formula": "Na2SiO3", "space_group": "Cmc2_1", "property": "piezoelectric response", "method": {"name": "r²SCAN, from the Berry phases and stresses of strained cells, the Born charges and the vibrations at Γ, at 0 K", "program": "dft", "known_error": "In our tests of r²SCAN on three crystals like wurtzite, d₃₃ was 2 to 20% from the measured one, and a soft crystal's coefficients, or those whose electrons' and atoms' parts largely cancel, can be much further off."}, "notes": ["The coefficients are the independent ones of one domain, in Voigt's notation, with x along a and y in the plane of a and b. e is for a held strain, and d for a free crystal. Both change sign in the inverted crystal.", "The remaining notes are on the crystal's structure and ground state.", "The gap in r²SCAN is typically 20 to 30% too narrow, by our tests."], "values": {"largest_longitudinal_e_C_per_m2": 0.56, "largest_longitudinal_d_pC_per_N": 5.7, "largest_shear_d_pC_per_N": 7.1, "size_of_hydrostatic_d_pC_per_N": 1.4, "largest_longitudinal_g_mV_m_per_N": 96.0, "largest_thickness_coupling_k2_percent": 4.3, "largest_shear_thickness_coupling_k2_percent": 4.3, "largest_clamped_film_e31f_C_per_m2": 0.36, "largest_harvesting_figure_GPa": 2.2, "e_C_per_m2": {"e15": 0.11, "e24": 0.11, "e31": 0.14, "e32": 0.18, "e33": -0.56}, "d_pC_per_N": {"d15": 2.7, "d24": 1.9, "d31": 1.3, "d32": 3.1, "d33": -5.7}, "elastic_constants_GPa": {"C11": 131, "C12": 52.4, "C13": 32.8, "C22": 113, "C23": 40.0, "C33": 127, "C44": 57.7, "C55": 39.7, "C66": 20.3}}, "structure": {"cell": {"a": 10.514, "b": 6.064, "c": 4.795}, "sites": [["Na", "8b", 0.1654, 0.1616, 0], ["Si", "4a", 0, 0.3418, 0.4611], ["O", "4a", 0, 0.4138, 0.1223], ["O", "8b", 0.1299, 0.2116, 0.5179]], "relaxed_in": "r²SCAN", "starting_structure": "a measured one from the Crystallography Open Database"}, "ground_state": {"method": "r²SCAN", "program": "dft", "energy_above_hull_meV_per_atom": 0, "magnetic_order": "none"}, "notes_on_the_results": {"notes": ["The longitudinal e is largest in size along c, at −0.56 C/m². Of that, +0.21 comes from the electrons with the atoms held, and −0.77 from the atoms' shifts.", "A plate's most nearly longitudinal thickness vibration has a coupling k² of up to 4.3%, with the plate's normal along c. Along it, the static permittivity with the cell held is 6.3, and the stiffness against stretching is 127 GPa. A shear thickness vibration's k² is up to 4.3%, with the normal along (x, y, z) = (0.00, 0.57, 0.82). Its motion is along (x, y, z) = (0.00, 0.82, −0.58), with an e of 0.31 C/m² in size and a stiffness at zero field of 42.2 GPa. The static permittivity along that normal is 5.8.", "In a film that its substrate holds in the plane, the transverse coefficient e₃₁,f, which is the charge on its faces for a stretch in the plane, is up to 0.36 C/m² in size, with the film's normal along c. With that normal, e₃₁,f is +0.36 C/m² for a stretch along (x, y, z) = (0.00, 1.00, 0.00), against +0.28 for one across that. Of the +0.36, −0.19 comes from the electrons with the atoms held, and +0.55 from the atoms' shifts, to which the vibration at 874 cm⁻¹ (82% O and 18% Si, by kinetic energy) gives +0.43. The harvesting figure e₃₁,f²/ε is up to 2.2 GPa, with the normal along c, where the film's relative permittivity is 6.6.", "In size, the largest longitudinal d is 5.7 pC/N, along c. The largest voltage coefficient g of a plate with electrodes on its faces, which is d over the free crystal's permittivity, both along its normal, is 96.0 mV m/N, along c. The largest shear coefficient of any cut is 7.1 pC/N in size, with the field along (x, y, z) = (0.00, 0.55, 0.83), and the shear in a plane that contains the field. The hydrostatic coefficient, which is the polarisation that an equal pressure on all sides gives, is 1.4 pC/N in size. For a field along the polar axis, in whichever sense gives the larger result, the least of the three principal strain coefficients is −3.1 pC/N."]}, "run_times": {"this_property": ["r²SCAN DFPT Γ-point phonons, permittivity and Born charges with their ground state (12 atoms, 72 k-points, further k-points of its own for the field's response): 60 s on 4 vCPUs (AMD EPYC).", "r²SCAN single point with Berry-phase polarisation, 7 runs (12 atoms, 96 k-points): 10 to 12 s each on 4 vCPUs (AMD EPYC), summing to 78 s.", "Together these used 9.2 vCPU-minutes."]}}